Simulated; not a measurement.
{"formula": "Y3FePt12", "space_group": "P4/mmm", "property": "electric field gradients and quadrupole couplings", "method": {"name": "r²SCAN", "program": "dft", "known_error": "These runs use the DFT code's usual PAW data, as the ground state did."}, "notes": ["The gradients are for atoms at rest. Vzz is the tensor's principal value of largest size. A site's number counts its element's sites in the structure's order.", "Spin–orbit coupling is left out, which can move the gradients at and beside Pt. In our tests it moved some heavy elements' by next to nothing, and Bi's in Bi₂Se₃ by over half.", "The gradients are those of the magnetic state, whose order, uneven filling of the orbitals or slight distortion can give a site a gradient or an asymmetry that the structure's symmetry forbids. Where it makes a site's atoms differ, the largest is given.", "The remaining notes are on the crystal's structure and ground state.", "r²SCAN puts the magnetic metals Cr, Fe and Co too low in energy beside many of their compounds, so one that has been made can seem unstable, most of all where that element is among its competing phases.", "r²SCAN can give a metal moments that are too large, or that the real one lacks, and can choose the wrong order."], "caution": "Some of these results are doubtful; see the notes after them.", "structure": {"cell": {"a": 4.055, "c": 16.128}, "sites": [["Y", "1a", 0, 0, 0], ["Y", "2g", 0, 0, 0.2562], ["Fe", "1b", 0, 0, 0.5], ["Pt", "1c", 0.5, 0.5, 0], ["Pt", "1d", 0.5, 0.5, 0.5], ["Pt", "2h", 0.5, 0.5, 0.2578], ["Pt", "4i", 0, 0.5, 0.1286], ["Pt", "4i", 0, 0.5, 0.3875]], "relaxed_in": "r²SCAN", "starting_structure": "a calculated one from the Alexandria database"}, "values": {"sites": {"Y1": {"Vzz_1e21_V_per_m2": null}, "Y2": {"Vzz_1e21_V_per_m2": null}, "Fe": {"Vzz_1e21_V_per_m2": -1.46, "asymmetry": 0.0}, "Pt1": {"Vzz_1e21_V_per_m2": -11.1, "asymmetry": 0.0, "Vzz_axis": "along c"}, "Pt2": {"Vzz_1e21_V_per_m2": -1.66, "asymmetry": 0.0, "Vzz_axis": "along c"}, "Pt3": {"Vzz_1e21_V_per_m2": -13.8, "asymmetry": 0.0, "Vzz_axis": "along c"}, "Pt4": {"Vzz_1e21_V_per_m2": -10.3, "asymmetry": 0.26, "Vzz_axis": "at right angles to c"}, "Pt5": {"Vzz_1e21_V_per_m2": -5.39, "asymmetry": 0.13, "Vzz_axis": "at right angles to c"}}}, "ground_state": {"method": "r²SCAN", "program": "dft", "energy_above_hull_meV_per_atom": 13, "magnetic_order": "antiferromagnetic", "kind_of_order_is_decided_in_this_method": false}, "notes_on_the_results": {"notes": ["In 10²¹ V/m², Vzz comes out as −0.11 (asymmetry 0.00) at Y1 and −0.05 (asymmetry 0.00) at Y2. That isn't given as a value, since it changes much with the k-points.", "At Pt2, a coarser mesh of k-points changes the gradient by 8%.", "By Löwdin's projections in the DFT code, Pt1's d orbitals hold 9.03 electrons, and dxy + dx²−y² − (dxz + dyz)/2 − dz² is +0.06, with z along the axis of Vzz; Pt3's d orbitals hold 9.02 electrons, and dxy + dx²−y² − (dxz + dyz)/2 − dz² is +0.06, with z along the axis of Vzz; Pt4's d orbitals hold 9.01 electrons, and dxy + dx²−y² − (dxz + dyz)/2 − dz² is +0.06, with z along the axis of Vzz. These counts move charge from anions to cations, so they compare only between sites with like neighbours, and to about 0.03 electron. A positive imbalance makes Vzz more positive, but uneven p orbitals, which aren't counted, often outweigh it.", "The gradient at Pt1, Pt2, Pt3, Pt4 and Pt5 is what is left of large parts that cancel.", "At Fe, a coarser mesh of k-points may change the gradient by up to a quarter, or by 0.04 × 10²¹ V/m² where it is small.", "We haven't compared a gradient at Pt1, Pt2, Pt3, Pt4 and Pt5 with measurement, so the known error doesn't cover it.", "The remaining notes are on the crystal's structure and ground state.", "The magnetic order is undecided, since the lowest states are too close to rank with confidence."]}, "run_times": {"this_property": ["r²SCAN single point with electric field gradients (32 atoms, 196 k-points, spin-polarised): 3.7 min on 16 vCPUs (Intel Xeon).", "r²SCAN single point with electric field gradients on a coarser k-mesh as a check (32 atoms, 98 k-points, spin-polarised): 95 s on 16 vCPUs (Intel Xeon).", "r²SCAN single point (32 atoms, 512 k-points, spin-polarised): 4.6 min on 16 vCPUs (Intel Xeon).", "Together these used 2.6 vCPU-hours."]}}